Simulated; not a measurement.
{"formula": "YPd3", "space_group": "Pm-3m", "property": "relaxed structure and ground state", "method": {"name": "rev-vdW-DF2", "program": "VASP 6.6.1", "in_general": "The crystal is relaxed with density functional theory in VASP, a plane-wave PAW code, using rev-vdW-DF2, a nonlocal van der Waals functional, with spin. DFT starts from a learned potential's guess (PET-MAD or PET-OMat) where that lies near the starting structure, and from the starting structure too where the guess goes far. A few collinear magnetic orders are tried wherever a moment survives, and the relaxation keeps the starting symmetry unless such an order lowers it. All this is at 0 K, for perfectly ordered crystals, without zero-point energy, spin–orbit coupling or a Hubbard U. VASP gives the energies, forces and stresses, and our own optimiser moves the atoms and the cell, with the stress corrected for the finite cutoff."}, "values": {"volume_Å3_per_atom": 17.16, "density_g_per_cm3": 9.87, "formation_energy_eV_per_atom": -0.894, "band_gap_eV": 0.0, "magnetic_order": "none"}, "structure": {"cell": {"a": 4.095}, "sites": [["Y", "1a", 0, 0, 0], ["Pd", "3c", 0, 0.5, 0.5]], "relaxed_in": "rev-vdW-DF2", "starting_structure": "a measured one from the Crystallography Open Database", "before_relaxation": {"space_group": "Pm-3m", "cell": {"a": 4.068}, "sites": [["Y", "1a", 0, 0, 0], ["Pd", "3c", 0, 0.5, 0.5]]}}, "measured": ["Measured at an unlisted temperature: a = 4.068 Å (Loebich and Raub, Journal of the Less-Common Metals 30, 47, 1973; COD 1522384). The relaxed volume is 2.0% larger."], "notes_on_the_results": {"notes": ["Relaxed YPd₃: space group Pm-3m, 4 atoms in the primitive cell, 17.16 Å³ per atom, 9.87 g/cm³", "Neighbours: Y has 12 Pd at 2.90 Å [cuboctahedron]. Pd has 4 Y at 2.90 Å and 8 Pd at 2.90 Å [cuboctahedron].", "Formation energy: −0.894 eV per atom, from hcp Y (space group P6_3/mmc) and fcc Pd (space group Fm-3m, ferromagnetic in rev-vdW-DF2, unlike the real metal).", "Magnetism: no moments. No lower state came from starting with parallel spins.", "Band gap (rev-vdW-DF2): none, so it is a metal. The density of states at the Fermi level, averaged over about 0.1 eV, is 0.44 per eV per atom."]}, "run_times": {"this_calculation": ["VASP, rev-vdW-DF2 single point, 3 runs (4 atoms, light settings): from 19 s (5×5×5 k-mesh, spin-polarised) to 42 s (500 k-points, spin-polarised) on 16 vCPUs (AMD EPYC), summing to 81 s.", "The learned potential PET-OMat, finite-difference Hessian to precondition DFT's relaxation, 2 runs (4 atoms): 7 s each on 4 vCPUs (AMD EPYC).", "VASP, rev-vdW-DF2 relaxation, 2 runs (4 atoms, 3 steps): 52 s (7×7×7 k-mesh) and 1.8 min (1,458 k-points) on 16 vCPUs (AMD EPYC).", "VASP, rev-vdW-DF2 single point with band energies (4 atoms, 686 k-points, bands at 78 k-points): 53 s on 16 vCPUs (AMD EPYC).", "Together these used 80 vCPU-minutes."]}}